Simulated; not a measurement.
{"formula": "Pb2O(SO4)", "space_group": "C2/m", "property": "elastic stiffness", "method": {"name": "r²SCAN, from the stresses under strains of about 1% with the atoms relaxed, at 0 K", "program": "dft", "known_error": "In our tests of r²SCAN on semiconductors and insulators without moments, the bulk modulus was typically 6% from the measured one (167 crystals), and the shear modulus 4%, mostly too high (57)."}, "notes": ["The constants are the independent ones, in Voigt's notation, with x along a and y in the plane of a and b.", "The first three moduli are a polycrystal's, as Hill's means of Reuss's and Voigt's bounds, and they give the sound speeds and the Debye temperature. The hydrostatic bulk modulus is a single crystal's, in the limit of zero pressure. The minimum conductivity is Cahill's estimate of what vibrations alone would carry in the same solid fully disordered, at high temperature, and isn't the crystal's.", "An elastically stable crystal can still have unstable vibrations.", "The values leave out spin–orbit coupling.", "The remaining notes are on the crystal's structure and ground state.", "The gap in r²SCAN is typically 20 to 30% too narrow, by our tests.", "With spin–orbit coupling a gap in r²SCAN is usually too narrow, so it needn't be nearer the real one than the gap without."], "caution": "Some of these results are doubtful; see the notes after them.", "values": {"bulk_modulus_GPa": 44.8, "shear_modulus_GPa": 14.9, "young_modulus_GPa": 40.3, "poisson_ratio": 0.35, "elastically_stable": true, "elastic_constants_GPa": {"C11": 94.1, "C12": 34.5, "C13": 27.1, "C22": 80.5, "C23": 20.2, "C33": 73.3, "C44": 7.1, "C55": 25.7, "C66": 14.4, "C15": 5.1, "C25": 4.7, "C35": -14.8, "C46": 7.0}, "density_g_per_cm3": 6.95, "hydrostatic_bulk_modulus_GPa": 43.9, "bulk_modulus_bounds_GPa": [43.9, 45.7], "shear_modulus_bounds_GPa": [9.4, 20.5], "universal_anisotropy_index": 6.0, "bulk_over_shear_modulus": 3.0, "young_moduli_along_x_y_z_GPa": [71.8, 64.9, 52.9], "linear_compressibilities_along_x_y_z_per_TPa": [4.58, 7.57, 10.6], "longitudinal_sound_speed_km_per_s": 3.05, "transverse_sound_speed_km_per_s": 1.47, "mean_sound_speed_km_per_s": 1.65, "debye_temperature_K": 196, "minimum_lattice_thermal_conductivity_W_per_m_K": 0.53}, "measured": ["Measured: density 6.92 g/cm³ (lanarkite, given as specific gravity).", "Measured: density 6.92 g/cm³ (298 K).", "Measured: density 6.92 g/cm³ (lanarkite, single crystal, flotation)."], "structure": {"cell": {"a": 13.809, "b": 5.704, "c": 7.077, "beta": 115.48}, "sites": [["Pb", "4i", 0.0265, 0, 0.2723], ["Pb", "4i", 0.3538, 0, 0.8957], ["S", "4i", 0.3315, 0, 0.3418], ["O", "4g", 0, 0.2471, 0], ["O", "4i", 0.2146, 0, 0.2871], ["O", "4i", 0.3946, 0, 0.5722], ["O", "8j", 0.1429, 0.2882, 0.7504]], "relaxed_in": "r²SCAN", "starting_structure": "a measured one from the Crystallography Open Database"}, "ground_state": {"method": "r²SCAN", "program": "dft", "energy_above_hull_meV_per_atom": 0, "magnetic_order": "none"}, "notes_on_the_results": {"notes": ["The crystal is so anisotropic that its polycrystal's shear modulus, and what follows from that, is only a rough guide."]}, "run_times": {"this_property": ["r²SCAN relaxation in a fixed cell for the elastic constants, 9 runs (16 atoms, 75 k-points): from 8 s (1 step) to 25 s (7 steps) on 16 vCPUs (AMD EPYC), summing to 2.7 min."]}}